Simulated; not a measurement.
{"formula": "ZnGe2Cl6", "space_group": "C2/c", "property": "effective masses", "method": {"name": "r²SCAN+rVV10 without spin–orbit coupling or phonons, as the bare bands' conductivity masses, averaged over each edge's carriers at 300 K", "program": "The DFT code and BoltzTraP2 26.3.1", "known_error": "In our tests against HSE06 with spin–orbit coupling, r²SCAN's mean masses were 8% off for the electrons of 12 semiconductors and 13% off for the holes of nine, which were mostly too light."}, "notes": ["A carrier's mass is the harmonic mean over directions.", "The distance to the next band is the least at one k-point, among the states within 0.1 eV of the edge.", "Coordinates of k are in the reciprocal axes of the conventional cell.", "The remaining notes are on the crystal's structure and ground state.", "The gap of a halide in r²SCAN+rVV10 is typically 25 to 35% too narrow, by our tests."], "structure": {"cell": {"a": 11.85, "b": 16.754, "c": 5.599, "beta": 122.26}, "sites": [["Zn", "4e", 0, 0.1861, 0.25], ["Ge", "8f", 0.1438, 0.4004, 0.1533], ["Cl", "8f", 0.1163, 0.1019, 0.628], ["Cl", "8f", 0.128, 0.2552, 0.1317], ["Cl", "8f", 0.1609, 0.4113, 0.5822]], "relaxed_in": "r²SCAN+rVV10", "starting_structure": "a calculated one from the Alexandria database"}, "values": {"electron_mass_mₑ": 0.86, "electron_masses_by_direction_mₑ": {"at 2° from c": 0.34, "at 2° from the normal to the bc plane": 2.6, "along b": 5.2}, "electron_density_of_states_mass_mₑ": 2.1, "effective_density_of_conduction_states_at_300_K_per_cm3": 7.6e+19, "conduction_bottom_at": "zone-boundary point k = (0.5, 0.5, −0.5)", "distance_to_the_next_conduction_band_eV": 0.0, "hole_mass_mₑ": 1.2, "hole_masses_by_direction_mₑ": {"along c": 0.57, "normal to the bc plane": 2.3, "along b": 3.0}, "hole_density_of_states_mass_mₑ": 2.0, "effective_density_of_valence_states_at_300_K_per_cm3": 7.1e+19, "valence_top_at": "near k = (0.64, 0, −0.52)", "distance_to_the_next_valence_band_eV": 0.04}, "ground_state": {"method": "r²SCAN+rVV10", "program": "dft", "energy_above_hull_meV_per_atom": 36, "magnetic_order": "none"}, "run_times": {"this_property": ["r²SCAN+rVV10 single point with band energies, 6 runs (18 atoms, 24 k-points): from 15 s (bands at 44 k-points) to 44 s (bands at 320 k-points) on 16 vCPUs (Intel Xeon), summing to 3.0 min.", "r²SCAN+rVV10 single point with band energies (18 atoms, 24 k-points, bands at 1 k-point): 15 s on 4 vCPUs (Intel Xeon).", "BoltzTraP2, band interpolation and Boltzmann transport (18 atoms, 8 bands, 494 irreducible k-points): 22 s on 4 vCPUs (AMD EPYC).", "Together these used 51 vCPU-minutes."]}}